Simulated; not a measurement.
{"formula": "Li2WF6", "space_group": "P4_2/mnm", "property": "a calculation that gave no result", "of": {"calculation": "magnetocrystalline anisotropy", "settings": {"functional": "r2SCAN", "self-consistent": true}}, "method": {"name": "magnetocrystalline anisotropy, for the crystal as relaxed in r²SCAN+U (U = 3 eV on W)", "program": "dft"}, "notes": ["The remaining notes are on the crystal's structure and ground state.", "The gap in r²SCAN+U may be too narrow, but a U on Mo or W can also open a gap in a crystal that is really a metal.", "The magnetic orders were compared without spin–orbit coupling, which is strong on W, and can change which is lowest.", "r²SCAN+U can choose the wrong magnetic order, or give one to a crystal that really has none."], "caution": "The crystal's structure or ground state is in some doubt; see the notes after the results.", "structure": {"cell": {"a": 4.64, "c": 9.304}, "sites": [["Li", "4e", 0, 0, 0.3354], ["W", "2a", 0, 0, 0], ["F", "4f", 0.299, 0.299, 0], ["F", "8j", 0.3072, 0.3072, 0.335]], "relaxed_in": "r²SCAN+U (U = 3 eV on W)", "starting_structure": "a calculated one from the Alexandria database"}, "ground_state": {"method": "r²SCAN+U", "program": "dft", "energy_above_hull_meV_per_atom": 0, "magnetic_order": "ferromagnetic", "kind_of_order_is_decided_in_this_method": false}, "notes_on_the_results": {"notes": ["The anisotropy is not settled, since letting the spins cant changes it by more than their canting explains, as where the runs fill the orbitals in different ways. The finest k-mesh has 64 points, with a smearing of 0.05 eV.", "The remaining notes are on the crystal's structure and ground state.", "The lowest calculated mixture of competing phases rests on the fitted energy of W, with which that metal's compounds are usually off by 0.1 eV for each of its atoms, and seldom by over 0.3. Alloys and other metal-rich compounds of W are left out in r²SCAN+U, and one of them might lower the mixture.", "The magnetic order is undecided, since the lowest states are too close to rank with confidence.", "The gap depends on the order: in r²SCAN+U and on the same k-points, another state, with opposed spins and no net moment, has a gap that is 0.08 eV wider."]}, "run_times": {"this_calculation": ["r²SCAN single point with force-theorem magnetic anisotropy, stopped by an error (18 atoms, 75 k-points, spin-polarised): 8 s on 16 vCPUs (AMD EPYC).", "r²SCAN single point, 2 runs (18 atoms, spin-polarised): 28 s (75 k-points) and 37 s (64 k-points) on 4 vCPUs (Intel Xeon).", "pymatgen, Ewald sums of magnetic dipoles: 1 s on 4 vCPUs (AMD EPYC).", "r²SCAN+SOC single point, 4 runs (18 atoms, 64 k-points): 44 s to 4.1 min each on 16 vCPUs, summing to 7.2 min.", "Together these used 2.0 vCPU-hours."]}}